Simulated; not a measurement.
{"formula": "Cs2OSeCl4", "space_group": "Cmcm", "property": "Bader charges", "method": {"name": "r²SCAN+rVV10, with Bader's analysis of the density", "program": "our DFT code", "known_error": "In our tests on over 100 crystals, our DFT code's and VASP's mean charges of an element differed by 0.01 e in the median, and by about 0.3 e at most, in perchlorates, where our DFT code's match a calculation with all the electrons."}, "notes": ["A Bader charge is not an oxidation state: in a salt it's usually smaller, and in an alloy it also counts how the atoms share the space.", "Our own script averages the atoms' charges, and gives any maximum of the density on a bond between two like atoms of a non-metal or metalloid to those atoms.", "The remaining notes are on the crystal's structure and ground state.", "The gap of a halide in r²SCAN+rVV10 is typically 25 to 35% too narrow, by our tests."], "values": {"mean_charges_e": {"Cs": 0.88, "O": -1.01, "Se": 1.64, "Cl": -0.6}, "mean_basin_volumes_Å3": {"Cs": 36.7, "O": 19.4, "Se": 15.5, "Cl": 32.3}}, "structure": {"cell": {"a": 7.42, "b": 15.347, "c": 8.655}, "sites": [["Cs", "4c", 0, 0.0406, 0.25], ["Cs", "4c", 0, 0.726, 0.25], ["O", "4c", 0, 0.2515, 0.25], ["Se", "4c", 0, 0.3562, 0.25], ["Cl", "16h", 0.239, 0.3787, 0.0488]], "relaxed_in": "r²SCAN+rVV10", "starting_structure": "a calculated one, made by putting other elements into a structure from the Materials Project or the Crystallography Open Database and relaxing it with the learned potential PET-OMat"}, "ground_state": {"method": "r²SCAN+rVV10", "program": "our DFT code", "energy_above_hull_meV_per_atom": 22, "magnetic_order": "none"}, "notes_on_the_results": {"notes": ["The basins leave out 4% of the cell, where the density is under 0.001 electrons per bohr³."]}, "run_times": {"this_property": ["Our DFT code, r²SCAN+rVV10 single point with Bader charges (16 atoms, 90 k-points): 21 s on 16 vCPUs (Intel Xeon)."]}}